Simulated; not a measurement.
{"material": "Bi(0001) on Ta₃N₅(110) (pseudobrookite structure)", "family": "metal films on covalent crystals", "design": {"metal": "Bi(0001)", "substrate": "Ta3N5(110)"}, "interface": "Bi(0001) on Ta₃N₅(110) (pseudobrookite structure)", "metal_structure": "α-arsenic", "model": "A clean film on a clean face, at 0 K. It is strained to a common cell with at least six of its atoms to a layer, and never to a smaller one or a multiple of that, even where the two lattices match, so it usually meets the face at many different sites. The work of adhesion is the work to part them, or twice the metal's surface energy if that is less. The contact angle follows from it by the Young–Dupré equation.", "method": "r²SCAN+rVV10 with PAW at 450 eV, in the DFT code. The learned potential PET-MAD searched for the face's reconstruction and the film's placing, and DFT relaxed the lowest that it found, with the ceramic's lower half held and the film's outer layers rigid. There is no dipole correction. Each material's crystal and surface energy, and an insulator's band edges, were calculated once beforehand, and aren't among this design's timed runs.", "check_against_measurements": {"summary": "This method failed its check. The work of adhesion was compared with published wetting, mostly read at second hand. Nearly all is of liquid drops, whose works were divided by 0.78, the median ratio of the liquids' measured tensions to the calculated surface energies. On 27 pairs, changes were 0.65 J/m² off, where 0.45 was allowed and predicting none gives 0.61, and the values were 0.7 J/m² too high on average, perhaps because the measured faces were oxidised. Changes of metal on one crystal were 0.44 off, against 0.70, and changes of crystal 0.92, against 0.36. The angle was not scored, and the height and the barrier are unchecked. Only six of the listed crystals were compared, and no film of Sb, Bi or a compound.", "properties": {}}, "known_limit": "The work to part is the strained film's, while the metal's surface energy is the unstrained one. The contact angle, the cap on the work of adhesion and any interface energy therefore mix the two, and may be biased where the strain changes the film's area by over 5%, as it does in this cell. The size of that bias wasn't calculated.", "warnings": ["To fit the cell, the film is strained by over 7% in one direction, far more than a thick film would hold. The work to part is that strained film's, while the metal's surface energy, which sets the contact angle and caps the work of adhesion, is the unstrained one.", "A barrier below about 1 eV may be no barrier at all, since r²SCAN's Fermi level stops near its own conduction edge, which lies up to 0.8 eV below HSE06's.", "There is no spin–orbit coupling, which weakens the bonds of metallic bismuth, and lowers the conduction edge of a compound of lead or bismuth."], "work_of_adhesion_J_per_m2": 0.48, "work_to_part_J_per_m2": 0.48, "work_to_part_before_sides_relax_J_per_m2": 0.53, "work_to_part_by_PET_MAD_J_per_m2": 0.27, "given_back_as_sides_relax_J_per_m2": {"film": 0.02, "ceramic": 0.03}, "contact_angle_degrees": 58, "metal_surface_energy_J_per_m2": 0.31, "ceramic_surface_energy_mean_of_both_faces_J_per_m2": 1.48, "first_layer_above_highest_ceramic_atom_angstrom": 2.51, "first_layer_to_nearest_ceramic_atom": {"Bi–N": {"least_angstrom": 2.94, "mean_angstrom": 3.26, "film_atoms": 7, "film_atoms_near_the_least": 4, "near_means_within_angstrom": 0.35}, "Bi–Ta": {"least_angstrom": 3.26, "mean_angstrom": 3.6, "film_atoms": 7, "film_atoms_near_the_least": 4, "near_means_within_angstrom": 0.35}}, "in_the_top_angstrom_of_a_cell_of_the_bare_face": "5 N and 3 Ta", "area_angstrom2": 112.4, "film_principal_strains": [-0.0086, -0.0846], "angle_as_laid_between_film_shortest_in_plane_bond_and_face_shortest_repeat_degrees": 20.6, "k_mesh": [3, 3, 1], "electron_barrier_with_HSE06_edges_eV": 0.42, "ceramic_HSE06_gap_on_its_mesh_eV": 2.29, "barrier_range_over_the_middle_atoms_eV": 0.15, "barrier_definition": "The bulk's HSE06 conduction edge, lined up on the electrostatic potential at the slab's middle atoms, less the slab's r²SCAN+rVV10 Fermi level. The range is the span of those atoms' line-ups. That span is between single sites of a thin, relaxed slab, and isn't the mean's error. In 173 test designs the innermost atoms alone moved the mean by at most about 0.25 eV.", "bulk_HSE06_and_r2SCAN_edges_seconds_on_16_CPUs": 50, "crystals": ["Ta₃N₅ is indexed in Cmcm, with a = 3.869 Å, b = 10.242 Å, c = 10.269 Å, as DFT relaxed it. It started from the Crystallography Open Database's entry 1005006, which PET-MAD relaxed first.", "Bi is indexed in R-3m, with a = 4.521 Å, c = 12.034 Å, as DFT relaxed it. It started from the Crystallography Open Database's entry 9009658, which PET-MAD relaxed first."], "structure_relaxed_by_PET_MAD": {"cell_angstrom": [[0.0, -10.948, 0.0], [10.269, -5.474, 0.0], [0.0, 0.0, 33.379]], "elements": ["N", "N", "N", "N", "N", "N", "Ta", "Ta", "Ta", "Ta", "Ta", "Ta", "N", "N", "N", "N", "N", "N", "N", "N", "Ta", "Ta", "Ta", "Ta", "Ta", "Ta", "N", "N", "N", "N", "N", "N", "N", "N", "N", "N", "N", "N", "Ta", "Ta", "Ta", "Ta", "Ta", "Ta", "N", "N", "N", "N", "N", "N", "N", "N", "Ta", "Ta", "Ta", "Ta", "Ta", "Ta", "N", "N", "N", "N", "N", "N", "N", "N", "N", "N", "N", "N", "Ta", "Ta", "Ta", "Ta", "Ta", "Ta", "N", "N", "N", "N", "N", "N", "N", "N", "Ta", "Ta", "Ta", "Ta", "Ta", "Ta", "N", "N", "N", "N", "N", "N", "Bi", "Bi", "Bi", "Bi", "Bi", "Bi", "Bi", "Bi", "Bi", "Bi", "Bi", "Bi", "Bi", "Bi", "Bi", "Bi", "Bi", "Bi", "Bi", "Bi", "Bi", "Bi", "Bi", "Bi", "Bi", "Bi", "Bi", "Bi", "Bi", "Bi", "Bi", "Bi", "Bi", "Bi", "Bi", "Bi", "Bi", "Bi", "Bi", "Bi", "Bi", "Bi"], "positions_angstrom": [[9.493, -10.912, 5.5], [9.493, -5.438, 5.5], [5.909, -10.912, 5.501], [5.909, -5.437, 5.501], [2.567, -6.123, 5.829], [2.567, -11.597, 5.829], [7.702, -6.27, 6.057], [7.702, -11.744, 6.057], [4.515, -6.806, 6.212], [4.515, -12.28, 6.212], [0.618, -6.806, 6.213], [0.618, -1.332, 6.213], [9.014, -7.831, 6.431], [9.014, -13.305, 6.431], [6.388, -7.834, 6.414], [6.388, -13.308, 6.414], [1.207, -8.743, 6.679], [1.207, -3.269, 6.679], [3.927, -8.741, 6.684], [3.927, -3.267, 6.684], [5.742, -9.497, 7.017], [5.742, -4.023, 7.017], [9.66, -9.499, 7.02], [9.66, -14.973, 7.02], [2.567, -10.09, 7.236], [2.567, -4.616, 7.236], [7.701, -10.597, 7.558], [7.701, -5.123, 7.558], [0.718, -5.792, 7.774], [0.718, -11.266, 7.774], [4.414, -5.794, 7.775], [4.414, -11.268, 7.775], [9.506, -9.363, 9.109], [9.506, -14.838, 9.109], [5.898, -9.363, 9.109], [5.898, -3.889, 9.109], [2.567, -10.056, 9.326], [2.567, -4.581, 9.326], [7.701, -10.419, 9.588], [7.701, -4.945, 9.588], [4.518, -5.569, 9.769], [4.518, -11.044, 9.769], [0.617, -5.569, 9.769], [0.617, -11.044, 9.769], [9.046, -6.397, 10.082], [9.046, -11.871, 10.082], [6.357, -6.397, 10.082], [6.357, -11.871, 10.082], [1.219, -7.306, 10.384], [1.224, -1.827, 10.381], [3.906, -7.305, 10.377], [3.91, -12.777, 10.376], [5.74, -8.138, 10.668], [5.742, -13.612, 10.665], [9.657, -8.138, 10.678], [9.658, -13.616, 10.676], [2.563, -8.772, 10.884], [2.566, -3.288, 10.896], [7.701, -9.115, 11.146], [7.704, -14.61, 11.161], [0.771, -9.807, 11.399], [0.776, -4.318, 11.38], [4.35, -9.804, 11.387], [4.366, -4.313, 11.376], [9.525, -7.871, 12.714], [9.52, -13.361, 12.716], [5.859, -7.886, 12.696], [5.895, -13.351, 12.695], [2.551, -8.563, 12.948], [2.572, -3.071, 12.965], [7.69, -9.037, 13.222], [7.706, -14.524, 13.232], [4.501, -9.652, 13.479], [4.52, -4.162, 13.46], [0.616, -9.658, 13.496], [0.624, -4.157, 13.47], [9.06, -10.406, 13.767], [9.057, -4.935, 13.818], [6.335, -10.403, 13.754], [6.347, -4.933, 13.796], [1.242, -5.834, 14.101], [1.243, -11.299, 14.202], [3.875, -5.846, 14.045], [3.882, -11.307, 14.159], [5.759, -6.854, 14.26], [5.77, -12.326, 14.26], [9.627, -6.871, 14.306], [9.634, -12.304, 14.266], [2.573, -7.383, 14.433], [2.575, -1.919, 14.502], [7.673, -7.537, 14.668], [7.697, -12.976, 14.706], [0.765, -8.241, 15.009], [0.764, -2.789, 14.973], [4.348, -8.249, 14.987], [4.411, -2.782, 14.966], [7.568, -14.157, 17.372], [9.08, -17.901, 17.598], [13.343, -18.688, 17.748], [10.392, -21.868, 17.397], [14.994, -22.567, 17.42], [11.963, -25.933, 17.362], [6.018, -21.218, 17.411], [15.471, -20.251, 19.23], [6.581, -18.771, 19.069], [10.896, -19.585, 19.281], [8.039, -22.703, 19.108], [12.478, -23.434, 18.932], [9.605, -15.468, 19.254], [13.984, -27.185, 19.33], [5.783, -12.205, 22.255], [7.25, -16.115, 22.255], [11.651, -16.897, 22.255], [8.717, -20.025, 22.255], [13.118, -20.807, 22.255], [10.184, -23.936, 22.255], [14.586, -24.718, 22.255], [7.739, -13.769, 23.868], [9.206, -17.679, 23.868], [13.608, -18.461, 23.868], [10.673, -21.589, 23.868], [15.074, -22.371, 23.868], [12.14, -25.5, 23.868], [6.272, -20.807, 23.868], [15.564, -20.025, 26.266], [6.761, -18.461, 26.266], [11.162, -19.243, 26.266], [8.228, -22.371, 26.266], [12.63, -23.154, 26.266], [9.695, -15.333, 26.266], [14.096, -27.064, 26.266], [5.783, -12.205, 27.879], [7.25, -16.115, 27.879], [11.651, -16.897, 27.879], [8.717, -20.025, 27.879], [13.118, -20.807, 27.879], [10.184, -23.936, 27.879], [14.586, -24.718, 27.879]]}, "structure_relaxed_by_DFT": {"cell_angstrom": [[0.0, -10.948, 0.0], [10.269, -5.474, 0.0], [0.0, 0.0, 33.379]], "elements": ["N", "N", "N", "N", "N", "N", "Ta", "Ta", "Ta", "Ta", "Ta", "Ta", "N", "N", "N", "N", "N", "N", "N", "N", "Ta", "Ta", "Ta", "Ta", "Ta", "Ta", "N", "N", "N", "N", "N", "N", "N", "N", "N", "N", "N", "N", "Ta", "Ta", "Ta", "Ta", "Ta", "Ta", "N", "N", "N", "N", "N", "N", "N", "N", "Ta", "Ta", "Ta", "Ta", "Ta", "Ta", "N", "N", "N", "N", "N", "N", "N", "N", "N", "N", "N", "N", "Ta", "Ta", "Ta", "Ta", "Ta", "Ta", "N", "N", "N", "N", "N", "N", "N", "N", "Ta", "Ta", "Ta", "Ta", "Ta", "Ta", "N", "N", "N", "N", "N", "N", "Bi", "Bi", "Bi", "Bi", "Bi", "Bi", "Bi", "Bi", "Bi", "Bi", "Bi", "Bi", "Bi", "Bi", "Bi", "Bi", "Bi", "Bi", "Bi", "Bi", "Bi", "Bi", "Bi", "Bi", "Bi", "Bi", "Bi", "Bi", "Bi", "Bi", "Bi", "Bi", "Bi", "Bi", "Bi", "Bi", "Bi", "Bi", "Bi", "Bi", "Bi", "Bi"], "positions_angstrom": [[9.493, -10.912, 5.5], [9.493, -5.438, 5.5], [5.909, -10.912, 5.501], [5.909, -5.437, 5.501], [2.567, -6.123, 5.829], [2.567, -11.597, 5.829], [7.702, -6.27, 6.057], [7.702, -11.744, 6.057], [4.515, -6.806, 6.212], [4.515, -12.28, 6.212], [0.618, -6.806, 6.213], [0.618, -1.332, 6.213], [9.014, -7.831, 6.431], [9.014, -13.305, 6.431], [6.388, -7.834, 6.414], [6.388, -13.308, 6.414], [1.207, -8.743, 6.679], [1.207, -3.269, 6.679], [3.927, -8.741, 6.684], [3.927, -3.267, 6.684], [5.742, -9.497, 7.017], [5.742, -4.023, 7.017], [9.66, -9.499, 7.02], [9.66, -14.973, 7.02], [2.567, -10.09, 7.236], [2.567, -4.616, 7.236], [7.701, -10.597, 7.558], [7.701, -5.123, 7.558], [0.718, -5.792, 7.774], [0.718, -11.266, 7.774], [4.414, -5.794, 7.775], [4.414, -11.268, 7.775], [9.506, -9.363, 9.109], [9.506, -14.838, 9.109], [5.898, -9.363, 9.109], [5.898, -3.889, 9.109], [2.567, -10.056, 9.326], [2.567, -4.581, 9.326], [7.701, -10.419, 9.588], [7.701, -4.945, 9.588], [4.518, -5.569, 9.769], [4.518, -11.044, 9.769], [0.617, -5.569, 9.769], [0.617, -11.044, 9.769], [9.046, -6.397, 10.082], [9.046, -11.871, 10.082], [6.357, -6.397, 10.082], [6.357, -11.871, 10.082], [1.226, -7.311, 10.361], [1.229, -1.83, 10.374], [3.906, -7.309, 10.36], [3.904, -12.78, 10.366], [5.735, -8.132, 10.683], [5.727, -13.606, 10.675], [9.668, -8.132, 10.693], [9.67, -13.607, 10.681], [2.568, -8.747, 10.897], [2.565, -3.275, 10.925], [7.703, -9.094, 11.134], [7.707, -14.586, 11.142], [0.769, -9.811, 11.384], [0.769, -4.322, 11.374], [4.358, -9.807, 11.377], [4.367, -4.323, 11.369], [9.541, -7.899, 12.719], [9.548, -13.392, 12.701], [5.847, -7.914, 12.698], [5.878, -13.378, 12.686], [2.562, -8.565, 12.921], [2.576, -3.09, 12.958], [7.698, -9.049, 13.212], [7.713, -14.539, 13.21], [4.525, -9.67, 13.461], [4.536, -4.183, 13.452], [0.597, -9.671, 13.465], [0.611, -4.172, 13.457], [9.059, -10.426, 13.773], [9.06, -4.959, 13.805], [6.342, -10.432, 13.748], [6.352, -4.965, 13.759], [1.251, -5.86, 14.041], [1.251, -11.335, 14.117], [3.878, -5.861, 14.04], [3.885, -11.336, 14.101], [5.762, -6.865, 14.266], [5.777, -12.348, 14.251], [9.653, -6.877, 14.314], [9.651, -12.324, 14.257], [2.575, -7.413, 14.42], [2.582, -1.937, 14.503], [7.672, -7.586, 14.643], [7.709, -13.046, 14.646], [0.774, -8.267, 14.984], [0.772, -2.812, 14.985], [4.34, -8.286, 14.982], [4.425, -2.806, 14.961], [7.593, -14.147, 17.557], [9.094, -17.859, 17.592], [13.37, -18.682, 17.709], [10.342, -21.829, 17.326], [15.024, -22.523, 17.398], [11.955, -25.974, 17.469], [6.024, -21.214, 17.394], [15.448, -20.256, 19.287], [6.587, -18.767, 19.045], [10.93, -19.578, 19.224], [8.048, -22.611, 19.162], [12.458, -23.37, 18.855], [9.608, -15.507, 19.377], [14.001, -27.207, 19.357], [5.777, -12.238, 21.979], [7.244, -16.148, 21.979], [11.645, -16.93, 21.979], [8.711, -20.058, 21.979], [13.112, -20.84, 21.979], [10.178, -23.968, 21.979], [14.579, -24.75, 21.979], [7.733, -13.802, 23.591], [9.2, -17.712, 23.591], [13.601, -18.494, 23.591], [10.667, -21.622, 23.591], [15.068, -22.404, 23.591], [12.134, -25.532, 23.591], [6.266, -20.84, 23.591], [15.557, -20.058, 25.99], [6.755, -18.494, 25.99], [11.156, -19.276, 25.99], [8.222, -22.404, 25.99], [12.623, -23.186, 25.99], [9.689, -15.366, 25.99], [14.09, -27.096, 25.99], [5.777, -12.238, 27.603], [7.244, -16.148, 27.603], [11.645, -16.93, 27.603], [8.711, -20.058, 27.603], [13.112, -20.84, 27.603], [10.178, -23.968, 27.603], [14.579, -24.75, 27.603]]}, "run_times": ["search of a film's placings with PET-MAD (138 atoms): 65 s on 16 vCPUs (Intel Xeon).", "r²SCAN+rVV10 relaxation of a slab, 5 runs (42 to 138 atoms): 193 to 642 s each on 16 vCPUs (AMD EPYC, Intel Xeon).", "r²SCAN+rVV10 levels of a slab (138 atoms): 128 s on 16 vCPUs (AMD EPYC)."]}